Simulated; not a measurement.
{"formula": "Rb2MgCdAs2", "space_group": "P-4m2", "property": "spin–orbit splittings at the band edges", "method": {"name": "r²SCAN with spin–orbit coupling", "program": "dft", "known_error": "In our tests on 11 semiconductors with no atom heavier than tellurium, r²SCAN's split-off energies were typically 5% under the measured ones (in Carrier and Wei, arXiv:cond-mat/0403409), while its gaps are usually too narrow, and its spin splittings have had only one test against measurement (Sakano et al., arXiv:1205.3005)."}, "notes": ["The bands, and so the gap, were made self-consistent with spin–orbit coupling, with no atom moved."], "caution": "The crystal's structure or ground state is in some doubt; see the notes after the results.", "values": {"r²SCAN_gap_without_the_coupling_eV": 0.98, "r²SCAN_gap_with_the_coupling_eV": 0.89, "valence_top_at": "Z", "conduction_bottom_at": "Γ", "valence_spin_splitting_meV": 0, "valence_spin_splitting_coefficient_α_eV_Å": "under 0.05", "conduction_spin_splitting_meV": 0, "conduction_spin_splitting_coefficient_α_eV_Å": "under 0.05"}, "structure": {"cell": {"a": 4.579, "c": 8.134}, "sites": [["Rb", "2g", 0, 0.5, 0.3562], ["Mg", "1a", 0, 0, 0], ["Cd", "1b", 0.5, 0.5, 0], ["As", "2g", 0, 0.5, 0.8105]], "relaxed_in": "r²SCAN+rVV10", "starting_structure": "a calculated one from the Open Quantum Materials Database"}, "ground_state": {"method": "r²SCAN+rVV10", "program": "dft", "energy_above_hull_meV_per_atom": 0, "magnetic_order": "none"}, "notes_on_the_results": {"notes": ["Without the coupling, neither edge is a threefold level that lies clear of the other bands, so no split-off energy is given.", "Spins at the valence edge: the band's two branches lie within 1 meV of each other. Near Z they have no splitting that is linear in k, or one with a coefficient under 0.05 eV Å. The fit gives about 0.033, which is too small to be resolved here.", "Spins at the conduction edge: the band's two branches lie within 1 meV of each other. Near Γ they have no splitting that is linear in k, or one with a coefficient under 0.05 eV Å.", "The remaining notes are on the crystal's structure and ground state.", "At its size, the gap in r²SCAN+rVV10 is typically 20 to 40% too narrow, by our tests, and can be under half the real one."]}, "run_times": {"this_property": ["r²SCAN single point, 2 runs (6 atoms): 9 s (75 k-points) and 22 s (216 k-points) on 4 vCPUs (Intel Xeon).", "r²SCAN single point with band energies, 2 runs (6 atoms, 128 k-points): 9 s (bands at 6 k-points) and 29 s (bands at 92 k-points) on 4 vCPUs (Intel Xeon).", "r²SCAN+SOC single point with band energies (6 atoms, 100 k-points, with a search for the band edges over many further k-points): 19 s on 16 vCPUs (Intel Xeon).", "Together these used 9.7 vCPU-minutes."]}}